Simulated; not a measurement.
{"formula": "K2MgSi3O8", "space_group": "P1", "property": "refractive index and optical absorption", "method": {"name": "r²SCAN by independent particles, moved to HSE06's gap, without excitons, local fields, phonons or spin–orbit coupling", "program": "dft", "known_error": "In our tests on 54 crystals with direct gaps over 1.2 eV, it missed the refractive index measured below the gap by 3% on average, while Abbe numbers were about a quarter too high, and absorption near the edge was often only half the measured."}, "notes": ["The onsets share the error of HSE06's gap. In our tests on 19 crystals other than halides to which it gave over 6 eV, HSE06 missed the measured gap, mostly an edge of absorption, by 0.65 eV on average, and was usually too narrow.", "The remaining notes are on the crystal's structure and ground state.", "The gap in r²SCAN is typically 20 to 30% too narrow, by our tests."], "values": {"refractive_index_at_long_wavelengths": 1.53, "electronic_permittivity": 2.33, "refractive_index_at_589_nm": 1.54, "birefringence_at_long_wavelengths": 0.007, "birefringence_at_589_nm": 0.007, "abbe_number": 74, "onset_of_direct_absorption_at_1_per_μm_eV": 6.88, "onset_above_band_gap_eV": 0.65, "onset_of_direct_absorption_at_10_per_μm_eV": 8.12, "direct_absorption_at_589_nm_per_μm": 0, "efficiency_of_an_ideal_solar_cell_0.5_μm_thick_by_direct_absorption_percent": 0.0}, "measured": ["Measured on K2MgSi3O8 (hexagonal): refractive index 1.53 (at 589 nm, in the basal plane).", "Measured on K2MgSi3O8 (hexagonal): refractive index 1.524 (at 589 nm, along c)."], "structure": {"cell": {"a": 5.195, "b": 6.735, "c": 6.797, "alpha": 85.01, "beta": 68.2, "gamma": 67.42}, "sites": [["K", "1a", 0, 0, 0], ["K", "1a", 0.4454, 0.6099, 0.3924], ["Mg", "1a", 0.1604, 0.1864, 0.4263], ["Si", "1a", 0.3385, 0.3974, 0.9544], ["Si", "1a", 0.6638, 0.0176, 0.6033], ["Si", "1a", 0.8059, 0.5954, 0.8052], ["O", "1a", 0.3719, 0.26, 0.1497], ["O", "1a", 0.4071, 0.9758, 0.5609], ["O", "1a", 0.4691, 0.5902, 0.9365], ["O", "1a", 0.5277, 0.2569, 0.7293], ["O", "1a", 0.7636, 0.848, 0.7797], ["O", "1a", 0.9461, 0.0145, 0.399], ["O", "1a", 0.9731, 0.4627, 0.5843], ["O", "1a", 0.9856, 0.5149, 0.973]], "relaxed_in": "r²SCAN", "starting_structure": "a guess, made by putting other elements into another crystal's structure, and relaxing or resizing it with learned potentials"}, "ground_state": {"method": "r²SCAN", "program": "dft", "energy_above_hull_meV_per_atom": 0, "magnetic_order": "none"}, "notes_on_the_results": {"notes": ["Every transition is moved up by 1.09 eV, which makes the least direct gap 6.32 eV, as in HSE06. The band gap in HSE06 is 6.23 eV, and without phonons nothing is absorbed between the two.", "The transition across r²SCAN's least direct gap, at Γ, is weak: its Kane energy 2|p|²/m is 0.13 eV, as a mean over polarisations. The first transition at that point whose mean Kane energy is 1 eV or more lies 1.70 eV higher.", "Direct absorption that is under 1 per μm, but can still matter in a thick piece, begins at the least direct gap of 6.32 eV.", "Some polarisation reaches 1 per μm at 6.77 eV, and at 7.16 eV all of them do, a spread of 0.40 eV. The first polarisation lies at 14° from a and the last at 30° from c, 80° apart.", "Up to 13 eV, the mean ε₂, smoothed by 0.1 eV, has a peak of 2.1 at 11.1 eV."]}, "run_times": {"this_property": ["HSE06 single point with band energies (14 atoms, 36 k-points, bands at 7 k-points): 28 s on 16 vCPUs (AMD EPYC).", "r²SCAN single point with independent-particle optics (14 atoms, 96 k-points, 24-point k-mesh for the optics, 88 bands, k·p interpolation between the k-points): 77 s on 4 vCPUs (Intel Xeon).", "r²SCAN single point with independent-particle optics (14 atoms, 96 k-points, 1 k-point for the optics, 28 empty bands): 57 s on 4 vCPUs (Intel Xeon).", "Together these used 16 vCPU-minutes."]}}